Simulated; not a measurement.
{"formula": "InGe2NbO8", "space_group": "I-4m2", "property": "second-order optical susceptibility", "method": {"name": "r²SCAN perturbation theory to third order, for the electrons at low frequency with the ions held", "program": "The DFT code, with our own scripts for the figures over directions", "known_error": "In our tests on 17 crystals with gaps over 1.5 eV in r²SCAN, a main entry was typically 15% from the one measured with infrared light and at worst 3 times it, in NaNO₂, and small entries were far rougher."}, "notes": ["The response has local fields but no excitons, and keeps r²SCAN's own gap, which is about 3.7 eV on its k-mesh, though a mesh can miss the band edges.", "d is half of χ⁽²⁾, in Voigt's notation with x, y and z along a, b and c. Symmetry, and Kleinman's at low frequency, gives the entries that aren't listed, and all change sign in the inverted crystal.", "A powder's d is Kurtz and Perry's root mean square over orientations, which ignores phase matching. The largest d is a size, without its sign.", "Miller's ratio is the powder's d over the cube of the mean linear susceptibility.", "The remaining notes are on the crystal's structure and ground state.", "In a wide-gap oxide of Ti, V, Nb, Ta, Mo or W, the gap in r²SCAN is typically 0 to 15% below the measured edge of absorption, by our tests."], "structure": {"cell": {"a": 6.615, "c": 6.268}, "sites": [["In", "2a", 0, 0, 0], ["Ge", "2b", 0, 0, 0.5], ["Ge", "2c", 0, 0.5, 0.25], ["Nb", "2d", 0, 0.5, 0.75], ["O", "8i", 0.1987, 0, 0.3167], ["O", "8i", 0.3187, 0, 0.9527]], "relaxed_in": "r²SCAN", "starting_structure": "a calculated one from the Alexandria database"}, "values": {"powder_d_pm_per_V": 2.24, "largest_d_with_pump_and_harmonic_polarised_alike_pm_per_V": 3.06, "light_polarised_for_that_d": "at θ = 55° from z and φ = 0° from x", "d_pm_per_V": {"d31": 2.65}, "refractive_indices_for_light_polarised": {"across c": 2.092, "along c": 2.212}, "miller_ratio_pm_per_V": 0.05}, "ground_state": {"method": "r²SCAN", "program": "dft", "energy_above_hull_meV_per_atom": 97, "magnetic_order": "none"}, "run_times": {"this_property": ["r²SCAN DFPT Raman tensors and χ⁽²⁾ with their ground state (12 atoms, 3×3×3 k-mesh, 4×4×4 k-mesh for the density and further k-points of its own for the field's response): 33 s on 16 vCPUs (Intel Xeon)."]}}